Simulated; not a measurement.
{"formula": "MnS", "space_group": "F-43m", "property": "relaxed structure and ground state", "method": {"name": "rVV10", "program": "VASP 6.6.1", "in_general": "The crystal is relaxed with density functional theory in VASP, a plane-wave PAW code, using rVV10, a nonlocal van der Waals functional, with spin. DFT starts from a learned potential's guess (PET-MAD or PET-OMat) where that lies near the starting structure, and from the starting structure too where the guess goes far. A few collinear magnetic orders are tried wherever a moment survives, and the relaxation keeps the starting symmetry unless such an order lowers it. All this is at 0 K, for perfectly ordered crystals, without zero-point energy, spin–orbit coupling or a Hubbard U. VASP gives the energies, forces and stresses, and our own optimiser moves the atoms and the cell, with the stress corrected for the finite cutoff.", "caveats": ["This functional's exchange is a GGA's, which makes a magnetic insulator's gap far too narrow, or closes it. In our test rev-vdW-DF2 gave NiCl₂ 1.0 eV, where HSE06 gave 4.2."]}, "notes": ["This functional's exchange is a GGA's, which makes a magnetic insulator's gap far too narrow, or closes it. In our test rev-vdW-DF2 gave NiCl₂ 1.0 eV, where HSE06 gave 4.2."], "structure": {"cell": {"a": 5.473}, "sites": [["Mn", "4a", 0, 0, 0], ["S", "4c", 0.25, 0.25, 0.25]], "relaxed_in": "rVV10", "starting_structure": "a measured one from the Crystallography Open Database", "before_relaxation": {"space_group": "F-43m", "cell": {"a": 5.6}, "sites": [["Mn", "4a", 0, 0, 0], ["S", "4c", 0.25, 0.25, 0.25]]}}, "values": {"volume_Å3_per_atom": 20.49, "density_g_per_cm3": 3.53, "formation_energy_eV_per_atom": -0.634, "band_gap_eV": 0.91, "least_direct_gap_eV": 1.16, "magnetic_order": "antiferromagnetic", "net_spin_moment_μB_per_formula_unit": 0.0, "largest_atomic_spin_moment_μB": 3.76}, "measured": ["Measured at an unlisted temperature: a = 5.600 Å (Wyckoff, Crystal Structures, volume 1, 1963; COD 9008854). The relaxed volume is 6.7% smaller."], "notes_on_the_results": {"notes": ["Relaxed MnS: space group F-43m, 2 atoms in the primitive cell, 20.49 Å³ per atom, 3.53 g/cm³", "Neighbours: Mn has 4 S at 2.37 Å [MnS₄ tetrahedron]. S has 4 Mn at 2.37 Å. The shortest Mn–Mn distance is 3.87 Å.", "Formation energy: −0.634 eV per atom, from antiferromagnetic γ-Mn (space group I4/mmm, not its usual form) and orthorhombic S₈ (space group Fddd).", "Magnetism: antiferromagnetic, with no net moment. Spins are opposed in 2/3 of the Mn–Mn pairs at 3.87 Å and in 1/3 at 5.47 Å. The moments within atomic spheres, whose radii are about 0.4 of each atom's shortest bond and so grow with it, are Mn ±3.76 μB.", "This is the lowest state found from five collinear starts. On the structure relaxed from parallel spins, rougher runs with fewer k-points give the states these energies in meV per Mn, by the share of Mn–Mn pairs that are opposed: this order (2/3 at 3.97 Å and 1/3 at 5.62 Å), −329; 2/3 at 3.97 Å and none at 5.62 Å, −322; 7/12 at 3.97 Å and half at 5.62 Å, −293; half at 3.97 Å and all at 5.62 Å, −251; parallel, 0. With each relaxed and with the full k-points, this state lies 374 meV per Mn below parallel spins. In the list, the state at 0 is a metal.", "This order strains the crystal by up to 0.9%, which is averaged out in the structure above.", "Band gap (rVV10): 0.91 eV, indirect. The least direct gap is 1.16 eV. That is in the zone of the magnetic cell, which is 4 times as large as the crystal's primitive cell and folds its bands."]}, "run_times": {"this_calculation": ["VASP, rVV10 single point, 10 runs (spin-polarised): from 19 s (2 atoms, 1,024 k-points, light settings) to 2.4 min (8 atoms, 128 k-points) on 16 vCPUs, summing to 12 min.", "The learned potential PET-OMat, finite-difference Hessian to precondition DFT's relaxation, 7 runs: from 8 s (2 atoms) to 10 s (4 atoms) on 4 vCPUs (AMD EPYC), summing to 61 s.", "VASP, rVV10 relaxation, 7 runs (spin-polarised): from 55 s (2 atoms, 1,024 k-points, 3 steps) to 3.3 min (8 atoms, 32 k-points, 4 steps) on 16 vCPUs, summing to 14 min.", "VASP, rVV10 single point with band energies (8 atoms, 128 k-points, bands at 111 k-points, spin-polarised): 3.5 min on 16 vCPUs (Intel Xeon).", "Together these used 7.8 vCPU-hours."]}}